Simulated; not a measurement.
{"film": "amorphous In–Ga oxide (In:Ga = 1:2)", "defect": "one H in an oxygen vacancy", "series": "Single H atoms in oxygen vacancies in amorphous In–Ga oxide (In:Ga = 1:2), from site to site", "method": "Plane-wave PAW DFT in our DFT code, at the one k-point (¼, ¼, ¼) and at the film's own fixed lattice. r²SCAN found the structures, with the middle of a smooth cutoff at 330 eV in the searches and then at 540 eV. HSE06, DD-PBE0 and HISS are single points at those structures, at 510 eV. DD-PBE0 has 1/ε∞ = 0.284 of exact exchange, by the film's calculated ε∞, and HISS is a double range-separated hybrid. An even number of electrons was relaxed without spin, and then tested for a lower magnetic state in r²SCAN, but in the hybrids only at saddles with a narrow gap. \"HSE06, relaxed\" is no single point, but has each structure converged again in HSE06. At each charge DFT relaxed starting structures about the site, and for a full shell that stayed there a learned potential proposed more. The lowest form at the site was taken, which needn't be the lowest in the cell. Where hops were searched, it then settled, step by step, into any lower minimum that it reaches with its electrons kept, either over less than 0.2 eV or, if that minimum is no hop away, by a way no higher than its lowest hop. Values are for the settled form unless they say otherwise. Only forms with the H on metal were searched, and a hydroxyl beside trapped electrons may lie lower. Further electrons count as the defect's if a metal within 4.2 Å of the H has a good share of them, so their trap may be a new bond beside it. Some starts at −1 moved metals or an O by 1 to 3 Å to make room for one, and how fast such a form arises is unknown. The learned potential followed up only the first round of those starts, and only where that gave a new or lower form. A formation energy has the Fermi level at the conduction edge, counts O from ½O₂ and H from ½H₂ at rest, and has Kumagai and Oba's correction for a charge's images. A level (q/q′) is the Fermi level at which those charges tie. Levels are counted from the same method's conduction edge in the perfect cell, with its atoms at rest, so a negative one is in the gap and a positive one in the band. That edge is at Γ, from a 2×2×2 mesh. Electrons that spread over more than a quarter of the atoms are the band's, and give no value. Atoms' shares and charges, lengths and harmonic wavenumbers are r²SCAN's. A free energy adds the ideal gas and three modes for each atom that comes or goes, and no other change in the film's vibrations or edges. To see whether the glass itself had relaxed, each full shell's form was undone, with any missing O put back in the best of up to 25 holes. A form one hop away wasn't, and may include such a gain. It's the end of one of the lowest few hops, and others may end lower. In, Ga and Zn count as bonded to O within 2.65, 2.35 and 2.5 Å, and to H within 2.45, 2.2 and 2.25. A bond to O is broken or made if it passes that by 0.15 Å on both sides. Coordinates are in Å from the O, the vacant site, the H or the middle of two H.", "film's_making": "The film is modelled by 8 cubic, periodic and stoichiometric cells of 180 atoms, with no surface and no hydrogen of their own. A learned potential cooled each from a melt, at 10 K/ps from 1,900 to 700 K, at no pressure. r²SCAN relaxed the cells to zero pressure, though a cube keeps a shear stress of about 1 GPa, and aged them: it put a vacancy (neutral, and +2) or a proton at each O, or a hydride beside each metal atom, relaxed, undid that and relaxed again, and kept any form that was over 0.04 eV lower with no O–O or metal–metal bond. A wider search can still find lower ones. A sputtered or ALD film isn't made so, and its structure may differ.", "known_errors": "At 34 sites r²SCAN's search was repeated with twice the effort and another seed. Of their 60 forms, 49 kept their energy within 0.05 eV. Seven came out lower, by up to 0.4 eV (about 30% of r²SCAN's gap), and four higher, by up to 0.75. Forms in five compositions were relaxed again in cells eight times as large, in r²SCAN at the lower cutoff and with no new search. Some bare vacancies then gave their electrons to the band, and fell by 0.4 to 1.5 eV (30% of r²SCAN's gap or more), so the small cell can hold forms that a film wouldn't. They were all three neutral ones whose filled level lay within 0.3 eV of the conduction edge, three of 13 from there to 0.7, and seven of nine at +1 within 0.6, but none of 13 deeper forms. With electrons kept at the defect, 39 levels moved by 0.05 eV (root mean square; 4% of that gap), and 81 formation energies by 0.06, but 20 others, in which more than five atoms move over 0.5 Å, by 0.18 (15%). At the same structures, 16 r²SCAN levels differed in VASP by 0.04 eV, and 40 formation energies by 0.07 (root mean squares; 3 and 5% of the gap). From each method's conduction edge, 29 levels lay on average 0.57 eV higher in r²SCAN than in the RPA with G₀W₀'s edge, and 0.40 higher in HSE06 (19 and 14% of G₀W₀'s gap). DD-PBE0's and HISS's differed from the RPA's by 2 and 5% of it (root mean squares), though their gaps are 17% wider. Those tests were made before starts that rearrange the film were added at −1. With about twice the starts, that form's energy then stayed within 0.05 eV at 11 of 16 sites, fell at two, by up to 0.7 eV (about half of r²SCAN's gap), and rose at three, by up to 0.5. In cells eight times as large, 20 forms with two electrons trapped beside one H were relaxed again too. Five of the nine whose filled level lay over r²SCAN's conduction edge or within 0.3 eV of it gave them to the band, but none of 11 deeper ones. With their electrons kept, their levels moved by 0.05 eV (root mean square; 3% of r²SCAN's gap). ", "lab_check": "We found no measured thermodynamic level or formation energy of this defect in an amorphous film, so those and their trends with composition are unchecked. In crystalline ZnO, r²SCAN makes H on an O site a shallow donor, as is observed. Five of hydrogen's harmonic wavenumbers in crystalline ZnO and In₂O₃ were 5.3% from measured ones in r²SCAN (root mean square, with the stretches' anharmonicity taken out), which just misses our bar of 5%. This defect's two were 8% low and 5% high. HSE06's gap of amorphous InGaZnO₄ is 21% under measured ones, and DD-PBE0's and HISS's are 8 to 9% over.", "cell": {"atoms": "In24 Ga48 O108", "side_Å": 13.11, "film's_density_g/cm³": 5.82}, "site": "cell 7, site 131 (InGa2), an O that was chosen at random, apart from its cell's others", "that_O_in_the_perfect_film": {"its_metals_(and_how_many_O_each_has)": "Ga at 1.81 Å (4 O), Ga at 1.86 Å (4 O), In at 2.06 Å (6 O)", "Bader_charge_e": -1.32, "electron's_potential_energy_over_the_mean_at_O_eV": -0.14, "atoms_within_3.5_Å_xyz": "O 0.00 0.00 0.00; Ga 0.97 -0.86 -1.25; Ga -1.64 -0.78 0.38; In 0.30 1.29 1.58; O -1.64 0.21 2.01; O -0.36 -1.98 -1.91; O 1.33 0.46 -2.46; O 2.10 -0.44 1.88; O -1.27 -2.55 0.66; O -1.34 1.52 -2.26; O -1.52 2.48 0.88; O -2.80 -0.60 -1.02; O 2.35 -2.01 -0.89; Ga 0.41 2.06 -2.46; In -1.71 -0.52 -2.90"}, "cell's_gap_eV": {"r²SCAN": 1.77, "HSE06": 2.87, "DD-PBE0": 3.91, "HISS": 3.87, "HSE06, relaxed": 2.91}, "calculated_static_permittivity_in_the_correction": 12.8, "charges": [{"charge": "+1", "starting_structures": "28", "hydrogen_is": "H on metal", "hydrogen": [{"nearest_O_Å": 2.615, "its_metals": "Ga at 1.60 Å (3 O), In at 1.94 Å (5 O)", "Bader_charge_e": -0.45}], "from_the_chosen_site_Å": 0.27, "film's_change": {"furthest_move": "Ga by 0.70 Å", "move_over_0.5_Å": "1 Ga", "bonds_made": "1 Ga–O"}, "atoms_within_3.5_Å_xyz": "H 0.00 0.00 0.00; Ga 0.66 -0.86 -1.18; In 0.07 1.20 1.52; O 1.79 -0.42 1.86; O -1.83 0.15 1.88; O 1.05 0.43 -2.43; O -0.64 -1.97 -1.88; Ga -2.54 -1.05 0.58; O -1.52 1.43 -2.09; O -1.48 -2.50 0.64; O 2.04 -2.01 -0.86; O -1.74 2.47 0.87; Ga 0.16 2.05 -2.48; O -3.11 -0.64 -1.10; O 1.51 2.61 1.49", "H's_wavenumbers_cm⁻¹": [1893, 731, 600], "formation_energy_eV": {"r²SCAN": 3.56, "HSE06": 3.66, "DD-PBE0": 4.15, "HISS": 4.36, "HSE06, relaxed": 3.7}, "of_which_the_images'_correction_in_r²SCAN_eV": 0.1, "a_lower_form_one_hop_away": {"hop": "from H on metal to a hydroxyl", "barrier_in_r²SCAN_eV": 1.83, "formation_energy_eV": {"r²SCAN": 3.33, "HSE06": 3.38, "DD-PBE0": 3.9, "HISS": 4.27, "HSE06, relaxed": 3.4}}, "to_add_for_a_free_energy_eV": {"for its O, against 0.2 bar of O₂": {"100 °C": -0.4}, "for its H, against 0.05 bar of H₂": {"100 °C": 0.31}, "note": "Those two gases can't be in equilibrium together. In H₂, water sets a far lower potential for O, which wasn't calculated."}}, {"charge": "0", "starting_structures": "10, of which 7 gave electrons to the conduction band", "hydrogen_is": "H on metal", "hydrogen": [{"nearest_O_Å": 2.639, "its_metals": "Ga at 1.58 Å (3 O), In at 1.92 Å (5 O)", "Bader_charge_e": -0.44}], "trapped_electrons": {"of_the_highest_filled_level": "Ga with 3 O has 32% (and gains 0.56 e), In with 5 O has 7% (and gains 0.16 e)", "closest_of_those_metals": "Ga–In at 3.47 Å, against 3.66 in the perfect film"}, "from_the_chosen_site_Å": 0.31, "film's_change": {"furthest_move": "O by 3.55 Å", "move_over_0.5_Å": "3 O and 2 Ga", "bonds_broken": "3 In–O and 3 Ga–O", "bonds_made": "1 In–O and 7 Ga–O"}, "trapped_electrons'_Kohn–Sham_level_eV": {"r²SCAN": -0.91, "HSE06": -1.52, "DD-PBE0": -2.46, "HISS": -2.18, "HSE06, relaxed": -1.51}, "formation_energy_eV": {"r²SCAN": 5.38, "HSE06": 5.51, "DD-PBE0": 5.66, "HISS": 6.33, "HSE06, relaxed": 5.49}}, {"charge": "−1", "starting_structures": "111, of which 46 gave electrons to the conduction band, 6 trapped their charge elsewhere in the film and 7 went to another place or bonding", "hydrogen_is": "H on metal", "hydrogen": [{"nearest_O_Å": 2.572, "its_metals": "Ga at 1.59 Å (3 O), In at 1.90 Å (5 O)", "Bader_charge_e": -0.45}], "trapped_electrons": {"of_the_highest_filled_level": "Ga with 3 O has 20% (and gains 0.75 e), In with 4 O has 12% (and gains 0.42 e)", "closest_of_those_metals": "Ga–In at 2.65 Å, against 3.27 in the perfect film"}, "from_the_chosen_site_Å": 0.34, "film's_change": {"furthest_move": "O by 2.30 Å", "move_over_0.5_Å": "2 O and 1 Ga", "bonds_broken": "3 In–O and 2 Ga–O", "bonds_made": "1 In–O and 4 Ga–O"}, "atoms_within_3.5_Å_xyz": "H 0.00 0.00 0.00; Ga 0.63 -0.85 -1.18; In 0.01 1.10 1.54; O 1.73 -0.42 1.86; O 1.00 0.42 -2.44; O -1.96 -0.05 1.85; O -0.73 -1.91 -1.82; O -1.63 1.37 -1.95; O 2.00 -2.03 -0.87; O -1.76 2.33 0.96; Ga 0.05 2.00 -2.42; O 1.42 2.58 1.45; Ga -2.92 -1.42 0.92; In -2.14 -0.54 -2.71", "H's_wavenumbers_cm⁻¹": [1997, 713, 548], "trapped_electrons'_Kohn–Sham_level_eV": {"r²SCAN": -1.24, "HSE06": -1.96, "DD-PBE0": -2.91, "HISS": -2.64, "HSE06, relaxed": -1.99}, "formation_energy_eV": {"r²SCAN": 4.76, "HSE06": 4.58, "DD-PBE0": 4.25, "HISS": 4.85, "HSE06, relaxed": 4.52}, "of_which_the_images'_correction_in_r²SCAN_eV": 0.1, "to_add_for_a_free_energy_eV": {"for its O, against 0.2 bar of O₂": {"100 °C": -0.4}, "for its H, against 0.05 bar of H₂": {"100 °C": 0.31}, "note": "Those two gases can't be in equilibrium together. In H₂, water sets a far lower potential for O, which wasn't calculated."}}], "level_(+1/−1)_from_the_conduction_edge_eV": {"r²SCAN": 0.6, "HSE06": 0.46, "DD-PBE0": 0.05, "HISS": 0.25, "HSE06, relaxed": 0.41}, "that_level_with_the_lower_forms_one_hop_away_eV": {"r²SCAN": 0.71, "HSE06": 0.6, "DD-PBE0": 0.18, "HISS": 0.29, "HSE06, relaxed": 0.56}, "stable_charge_at_the_conduction_edge,_before_any_hop": {"r²SCAN": "+1", "HSE06": "+1", "DD-PBE0": "+1", "HISS": "+1", "HSE06, relaxed": "+1"}, "those_methods_agree_on_it": true, "formation_energy_of_this_site's_vacancy_with_no_H,_before_any_settling_elsewhere,_by_charge_eV": {"+2": {"r²SCAN": 4.28, "HSE06": 4.54, "DD-PBE0": 5.5, "HISS": 5.8, "HSE06, relaxed": 4.6}, "0": {"r²SCAN": 3.69, "HSE06": 3.5, "DD-PBE0": 3.57, "HISS": 3.92, "HSE06, relaxed": 3.49}}, "energy_of_filling_it_from_H₂,_for_each_H,_with_electrons_at_the_conduction_edge_eV": {"from charge 0 to +1": {"r²SCAN": -0.14, "HSE06": 0.17, "DD-PBE0": 0.58, "HISS": 0.43, "HSE06, relaxed": 0.21}, "from charge +2 to +1": {"r²SCAN": -0.73, "HSE06": -0.87, "DD-PBE0": -1.35, "HISS": -1.44, "HSE06, relaxed": -0.9}}, "repeats": [{"method": "Exact exchange with RPA correlation in our DFT code, on r²SCAN's orbitals, with a screening cutoff of 200 eV and at the same k-point and structures. The program warns of so coarse a mesh, but in one InGaZnO₄ cell a 2×2×2 one moved a level and two barriers by under 0.01 eV (about 1% of a barrier). The gap and the edge are G₀W₀'s, on r²SCAN, with a 2×2×2 mesh and a screening cutoff of 100 eV, and the images' correction is r²SCAN's.", "cell's_gap_eV": 3.35, "level_(+1/−1)_from_the_conduction_edge_eV": 0.04}], "notes": ["At charge −1, a start whose charge was trapped further off, and so doesn't count as this defect's, lay 0.2 eV lower in the search."], "note_on_the_runs": "A run of rough relaxations has up to four, with the time of all and the steps of the longest.", "run_times": ["rough r²SCAN relaxations of a search, in our DFT code, 58 runs (180 atoms): 100 to 3,428 s each on 4 vCPUs (AMD EPYC, AMD EPYC 9755, Intel Xeon).", "relaxations with a learned potential, and not DFT, 2 runs (180 atoms): 3 to 7 s each on one shared H100.", "r²SCAN relaxation and single point, in our DFT code, 4 runs (180 atoms): 189 to 708 s each on 8 vCPUs (AMD EPYC, AMD EPYC 9755).", "single points in HSE06, DD-PBE0, HISS, with the search for lower states, in our DFT code, 4 runs (180 atoms): 44 to 108 s each on one H100.", "HSE06 relaxation and single point, in our DFT code, 4 runs (180 atoms): 25 to 49 s each on one H100.", "r²SCAN force constants by finite differences, in our DFT code, 3 runs (180 atoms): 183 to 379 s each on 8 vCPUs (AMD EPYC, AMD EPYC 9755).", "the molecule O₂ in each method, in our DFT code (2 atoms): 44 s on one H200.", "the molecule H₂ in each method, in our DFT code (2 atoms): 43 s on one H200.", "single point with r²SCAN, then GW, in our DFT code (180 atoms): 48 s on one H100.", "single point with r²SCAN, then the RPA, in our DFT code, 2 runs (180 atoms): 109 to 110 s each on one H100.", "rough r²SCAN relaxations of a search, in our DFT code (180 atoms): 8 s on one H200.", "r²SCAN relaxation and single point, in our DFT code (180 atoms): 14 s on one H200.", "single points in HSE06, DD-PBE0, HISS, with the search for lower states, in our DFT code (180 atoms): 48 s on one H200.", "HSE06 relaxation and single point, in our DFT code (180 atoms): 20 s on one H200.", "single points in r²SCAN, HSE06, DD-PBE0, HISS, with the search for lower states, in our DFT code (180 atoms): 136 s on one H200.", "single points in HSE06, with the search for lower states, in our DFT code (180 atoms): 41 s on one H200."]}